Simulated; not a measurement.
{"series": "dissociative adsorption, as the site's atoms change (reaction: Si₃H₈(g) → Si₂H₅* + SiH₃*; crystal: Si; face: (001)-2×1; cover of the other sites: H; site: the two atoms of one dimer)", "what_changes": "the site's atoms", "about": "These values are gathered from the members' own records, and the series may have further members that aren't given here. A pair of members is compared in the methods that have both. The methods disagree on it if two put it in opposite orders, each by more than any stated margin, and it's otherwise too close to tell if one is within that margin. Signs are counted likewise. A percentage is null where the mean size is within the margin. Agreement between methods doesn't show that they're right.", "quantities": [{"quantity": "the barrier from the lowest earlier minimum on the surface to the saddle, in eV", "methods_and_checks": [{"for": ["at the two atoms of one dimer (bare Ge and bare Ge)", "at the two atoms of one dimer (bare Si and bare Ge)"], "about": "Plane-wave PAW DFT on slabs in the DFT code, with no zero-point terms. A learned potential proposed the structures, r²SCAN+rVV10 converged them, and any other method is a single point on those. This sort of step missed our check against measurements. Against 3 measured activation energies of hydrides' and HCl's sticking on Si(001) and Ge(001), with zero-point terms added and the lowest of our mechanisms for each, r²SCAN+rVV10 was off by 0.33 eV on average (98% of their mean size), and too low in each. On the same structures the error was 0.26 eV (77%) in HSE06-D3(BJ), 0.21 eV (62%) in rev-vdW-DF2, 0.19 eV (57%) in RPBE. An apparent activation energy of sticking is only a rough measure of the saddle's energy from the gas. RPBE has no dispersion term, so can put a state that dispersion binds, as it does a large adsorbed molecule, far too high. The methods' agreement is therefore also counted without it."}, {"for": ["at the two atoms of one dimer (bare Si and bare Si)"], "about": "Plane-wave PAW DFT on slabs in the DFT code, with no zero-point terms. A learned potential proposed the structures, r²SCAN+rVV10 converged them, and any other method is a single point on those. This sort of step missed our check against measurements. Against 3 measured activation energies of hydrides' and HCl's sticking on Si(001) and Ge(001), with zero-point terms added and the lowest of our mechanisms for each, r²SCAN+rVV10 was off by 0.33 eV on average (98% of their mean size), and too low in each. On the same structures the error was 0.26 eV (77%) in HSE06-D3(BJ), 0.21 eV (62%) in rev-vdW-DF2, 0.19 eV (57%) in RPBE. An apparent activation energy of sticking is only a rough measure of the saddle's energy from the gas. RPBE has no dispersion term, so can put a state that dispersion binds, as it does a large adsorbed molecule, far too high. The methods' agreement is therefore also counted without it. A value “on a cluster” is a hybrid's on the slab, corrected to the named method on a cluster that is cut from it, and so isn't independent of that hybrid's."}], "members": [{"member": "at the two atoms of one dimer (bare Ge and bare Ge)", "r²SCAN+rVV10": 0.4, "HSE06-D3(BJ)": 0.29, "rev-vdW-DF2": 0.42, "RPBE": 0.79, "ωB97M-V": 0.37}, {"member": "at the two atoms of one dimer (bare Si and bare Ge)", "r²SCAN+rVV10": 0.39, "HSE06-D3(BJ)": 0.3, "rev-vdW-DF2": 0.37, "RPBE": 0.67, "ωB97M-V": 0.37}, {"member": "at the two atoms of one dimer (bare Si and bare Si)", "note": "Its own record lists a doubt.", "r²SCAN+rVV10": 0.61, "CCSD(T) on a cluster": 0.78, "HSE06-D3(BJ)": 0.7, "rev-vdW-DF2": 0.59, "RPBE": 0.48, "ωB97M-V on a cluster": 0.81}], "agreement": {"margin": 0.03, "all methods but RPBE and CCSD(T) on a cluster and ωB97M-V on a cluster": {"on_each_member's_sign": {"agree": 3, "disagree": 0}, "on_each_pair's_order": {"agree": 2, "disagree": 0, "too_close_to_tell": 1}}, "all methods": {"on_each_member's_sign": {"agree": 3, "disagree": 0}, "on_each_pair's_order": {"agree": 0, "disagree": 2, "too_close_to_tell": 1}}, "HSE06-D3(BJ) against r²SCAN+rVV10": {"on_each_member's_sign": {"agree": 3, "disagree": 0}, "on_each_pair's_order": {"agree": 2, "disagree": 0, "too_close_to_tell": 1}, "mean_difference": -0.0367, "mean_absolute_difference_as_percent_of_the_mean_size": 20.7, "mean_absolute_difference_in_changes_between_members_as_percent_of_their_mean_size": 90.9}, "rev-vdW-DF2 against r²SCAN+rVV10": {"on_each_member's_sign": {"agree": 3, "disagree": 0}, "on_each_pair's_order": {"agree": 2, "disagree": 0, "too_close_to_tell": 1}, "mean_difference": -0.00667, "mean_absolute_difference_as_percent_of_the_mean_size": 4.3, "mean_absolute_difference_in_changes_between_members_as_percent_of_their_mean_size": 18.2}, "ωB97M-V against r²SCAN+rVV10": {"on_each_member's_sign": {"agree": 2, "disagree": 0}, "on_each_pair's_order": {"agree": 0, "disagree": 0, "too_close_to_tell": 1}, "mean_difference": -0.025, "mean_absolute_difference_as_percent_of_the_mean_size": 6.3, "mean_absolute_difference_in_changes_between_members_as_percent_of_their_mean_size": null}, "RPBE against r²SCAN+rVV10": {"on_each_member's_sign": {"agree": 3, "disagree": 0}, "on_each_pair's_order": {"agree": 0, "disagree": 2, "too_close_to_tell": 1}, "mean_difference": 0.18, "mean_absolute_difference_as_percent_of_the_mean_size": 57.1, "mean_absolute_difference_in_changes_between_members_as_percent_of_their_mean_size": 236.4}}}, {"quantity": "the largest rise on the whole way from the reactants to the products, any desorption included, in eV", "methods_and_checks": [{"for": ["at the two atoms of one dimer (bare Ge and bare Ge)", "at the two atoms of one dimer (bare Si and bare Ge)"], "about": "Plane-wave PAW DFT on slabs in the DFT code, with no zero-point terms. A learned potential proposed the structures, r²SCAN+rVV10 converged them, and any other method is a single point on those. This sort of step missed our check against measurements. Against 3 measured activation energies of hydrides' and HCl's sticking on Si(001) and Ge(001), with zero-point terms added and the lowest of our mechanisms for each, r²SCAN+rVV10 was off by 0.33 eV on average (98% of their mean size), and too low in each. On the same structures the error was 0.26 eV (77%) in HSE06-D3(BJ), 0.21 eV (62%) in rev-vdW-DF2, 0.19 eV (57%) in RPBE. An apparent activation energy of sticking is only a rough measure of the saddle's energy from the gas. RPBE has no dispersion term, so can put a state that dispersion binds, as it does a large adsorbed molecule, far too high. The methods' agreement is therefore also counted without it."}, {"for": ["at the two atoms of one dimer (bare Si and bare Si)"], "about": "Plane-wave PAW DFT on slabs in the DFT code, with no zero-point terms. A learned potential proposed the structures, r²SCAN+rVV10 converged them, and any other method is a single point on those. This sort of step missed our check against measurements. Against 3 measured activation energies of hydrides' and HCl's sticking on Si(001) and Ge(001), with zero-point terms added and the lowest of our mechanisms for each, r²SCAN+rVV10 was off by 0.33 eV on average (98% of their mean size), and too low in each. On the same structures the error was 0.26 eV (77%) in HSE06-D3(BJ), 0.21 eV (62%) in rev-vdW-DF2, 0.19 eV (57%) in RPBE. An apparent activation energy of sticking is only a rough measure of the saddle's energy from the gas. RPBE has no dispersion term, so can put a state that dispersion binds, as it does a large adsorbed molecule, far too high. The methods' agreement is therefore also counted without it. A value “on a cluster” is a hybrid's on the slab, corrected to the named method on a cluster that is cut from it, and so isn't independent of that hybrid's."}], "members": [{"member": "at the two atoms of one dimer (bare Ge and bare Ge)", "r²SCAN+rVV10": 0.4, "HSE06-D3(BJ)": 0.29, "rev-vdW-DF2": 0.42, "RPBE": 1.0, "ωB97M-V": 0.37}, {"member": "at the two atoms of one dimer (bare Si and bare Ge)", "r²SCAN+rVV10": 0.39, "HSE06-D3(BJ)": 0.3, "rev-vdW-DF2": 0.37, "RPBE": 0.87, "ωB97M-V": 0.37}, {"member": "at the two atoms of one dimer (bare Si and bare Si)", "note": "Its own record lists a doubt.", "r²SCAN+rVV10": 0.61, "CCSD(T) on a cluster": 0.78, "HSE06-D3(BJ)": 0.7, "rev-vdW-DF2": 0.59, "RPBE": 0.67, "ωB97M-V on a cluster": 0.81}], "agreement": {"margin": 0.03, "all methods but RPBE and CCSD(T) on a cluster and ωB97M-V on a cluster": {"on_each_member's_sign": {"agree": 3, "disagree": 0}, "on_each_pair's_order": {"agree": 2, "disagree": 0, "too_close_to_tell": 1}}, "all methods": {"on_each_member's_sign": {"agree": 3, "disagree": 0}, "on_each_pair's_order": {"agree": 0, "disagree": 2, "too_close_to_tell": 1}}, "HSE06-D3(BJ) against r²SCAN+rVV10": {"on_each_member's_sign": {"agree": 3, "disagree": 0}, "on_each_pair's_order": {"agree": 2, "disagree": 0, "too_close_to_tell": 1}, "mean_difference": -0.0367, "mean_absolute_difference_as_percent_of_the_mean_size": 20.7, "mean_absolute_difference_in_changes_between_members_as_percent_of_their_mean_size": 90.9}, "rev-vdW-DF2 against r²SCAN+rVV10": {"on_each_member's_sign": {"agree": 3, "disagree": 0}, "on_each_pair's_order": {"agree": 2, "disagree": 0, "too_close_to_tell": 1}, "mean_difference": -0.00667, "mean_absolute_difference_as_percent_of_the_mean_size": 4.3, "mean_absolute_difference_in_changes_between_members_as_percent_of_their_mean_size": 18.2}, "ωB97M-V against r²SCAN+rVV10": {"on_each_member's_sign": {"agree": 2, "disagree": 0}, "on_each_pair's_order": {"agree": 0, "disagree": 0, "too_close_to_tell": 1}, "mean_difference": -0.025, "mean_absolute_difference_as_percent_of_the_mean_size": 6.3, "mean_absolute_difference_in_changes_between_members_as_percent_of_their_mean_size": null}, "RPBE against r²SCAN+rVV10": {"on_each_member's_sign": {"agree": 3, "disagree": 0}, "on_each_pair's_order": {"agree": 0, "disagree": 2, "too_close_to_tell": 1}, "mean_difference": 0.38, "mean_absolute_difference_as_percent_of_the_mean_size": 81.4, "mean_absolute_difference_in_changes_between_members_as_percent_of_their_mean_size": 245.5}}}, {"quantity": "the saddle's energy from the gas, in eV", "methods_and_checks": [{"for": ["at the two atoms of one dimer (bare Ge and bare Ge)", "at the two atoms of one dimer (bare Si and bare Ge)"], "about": "Plane-wave PAW DFT on slabs in the DFT code, with no zero-point terms. A learned potential proposed the structures, r²SCAN+rVV10 converged them, and any other method is a single point on those. This sort of step missed our check against measurements. Against 3 measured activation energies of hydrides' and HCl's sticking on Si(001) and Ge(001), with zero-point terms added and the lowest of our mechanisms for each, r²SCAN+rVV10 was off by 0.33 eV on average (98% of their mean size), and too low in each. On the same structures the error was 0.26 eV (77%) in HSE06-D3(BJ), 0.21 eV (62%) in rev-vdW-DF2, 0.19 eV (57%) in RPBE. An apparent activation energy of sticking is only a rough measure of the saddle's energy from the gas. RPBE has no dispersion term, so can put a state that dispersion binds, as it does a large adsorbed molecule, far too high. The methods' agreement is therefore also counted without it."}, {"for": ["at the two atoms of one dimer (bare Si and bare Si)"], "about": "Plane-wave PAW DFT on slabs in the DFT code, with no zero-point terms. A learned potential proposed the structures, r²SCAN+rVV10 converged them, and any other method is a single point on those. This sort of step missed our check against measurements. Against 3 measured activation energies of hydrides' and HCl's sticking on Si(001) and Ge(001), with zero-point terms added and the lowest of our mechanisms for each, r²SCAN+rVV10 was off by 0.33 eV on average (98% of their mean size), and too low in each. On the same structures the error was 0.26 eV (77%) in HSE06-D3(BJ), 0.21 eV (62%) in rev-vdW-DF2, 0.19 eV (57%) in RPBE. An apparent activation energy of sticking is only a rough measure of the saddle's energy from the gas. RPBE has no dispersion term, so can put a state that dispersion binds, as it does a large adsorbed molecule, far too high. The methods' agreement is therefore also counted without it. A value “on a cluster” is a hybrid's on the slab, corrected to the named method on a cluster that is cut from it, and so isn't independent of that hybrid's."}], "members": [{"member": "at the two atoms of one dimer (bare Ge and bare Ge)", "r²SCAN+rVV10": -0.16, "HSE06-D3(BJ)": -0.49, "rev-vdW-DF2": -0.14, "RPBE": 1.0, "ωB97M-V": -0.32}, {"member": "at the two atoms of one dimer (bare Si and bare Ge)", "r²SCAN+rVV10": -0.22, "HSE06-D3(BJ)": -0.53, "rev-vdW-DF2": -0.21, "RPBE": 0.87, "ωB97M-V": -0.39}, {"member": "at the two atoms of one dimer (bare Si and bare Si)", "note": "Its own record lists a doubt.", "r²SCAN+rVV10": 0.0, "CCSD(T) on a cluster": 0.14, "HSE06-D3(BJ)": -0.19, "rev-vdW-DF2": 0.01, "RPBE": 0.67, "ωB97M-V on a cluster": 0.04}], "agreement": {"margin": 0.03, "all methods but RPBE and CCSD(T) on a cluster and ωB97M-V on a cluster": {"on_each_member's_sign": {"agree": 2, "disagree": 0, "too_close_to_tell": 1}, "on_each_pair's_order": {"agree": 3, "disagree": 0}}, "all methods": {"on_each_member's_sign": {"agree": 0, "disagree": 3}, "on_each_pair's_order": {"agree": 1, "disagree": 2}}, "HSE06-D3(BJ) against r²SCAN+rVV10": {"on_each_member's_sign": {"agree": 2, "disagree": 0, "too_close_to_tell": 1}, "on_each_pair's_order": {"agree": 3, "disagree": 0}, "mean_difference": -0.277, "mean_absolute_difference_as_percent_of_the_mean_size": 218.4, "mean_absolute_difference_in_changes_between_members_as_percent_of_their_mean_size": 63.6}, "rev-vdW-DF2 against r²SCAN+rVV10": {"on_each_member's_sign": {"agree": 2, "disagree": 0, "too_close_to_tell": 1}, "on_each_pair's_order": {"agree": 3, "disagree": 0}, "mean_difference": 0.0133, "mean_absolute_difference_as_percent_of_the_mean_size": 10.5, "mean_absolute_difference_in_changes_between_members_as_percent_of_their_mean_size": 4.5}, "ωB97M-V against r²SCAN+rVV10": {"on_each_member's_sign": {"agree": 2, "disagree": 0}, "on_each_pair's_order": {"agree": 1, "disagree": 0}, "mean_difference": -0.165, "mean_absolute_difference_as_percent_of_the_mean_size": 86.8, "mean_absolute_difference_in_changes_between_members_as_percent_of_their_mean_size": 16.7}, "RPBE against r²SCAN+rVV10": {"on_each_member's_sign": {"agree": 0, "disagree": 2, "too_close_to_tell": 1}, "on_each_pair's_order": {"agree": 1, "disagree": 2}, "mean_difference": 0.973, "mean_absolute_difference_as_percent_of_the_mean_size": 768.4, "mean_absolute_difference_in_changes_between_members_as_percent_of_their_mean_size": 222.7}}}, {"quantity": "the adsorption energy, in eV", "methods_and_checks": [{"for": ["at the two atoms of one dimer (bare Ge and bare Ge)", "at the two atoms of one dimer (bare Si and bare Ge)"], "about": "Plane-wave PAW DFT on slabs in the DFT code, with no zero-point terms. A learned potential proposed the structures, r²SCAN+rVV10 converged them, and any other method is a single point on those. This sort of step missed our check against measurements. Against 3 measured activation energies of hydrides' and HCl's sticking on Si(001) and Ge(001), with zero-point terms added and the lowest of our mechanisms for each, r²SCAN+rVV10 was off by 0.33 eV on average (98% of their mean size), and too low in each. On the same structures the error was 0.26 eV (77%) in HSE06-D3(BJ), 0.21 eV (62%) in rev-vdW-DF2, 0.19 eV (57%) in RPBE. An apparent activation energy of sticking is only a rough measure of the saddle's energy from the gas. RPBE has no dispersion term, so can put a state that dispersion binds, as it does a large adsorbed molecule, far too high. The methods' agreement is therefore also counted without it."}, {"for": ["at the two atoms of one dimer (bare Si and bare Si)"], "about": "Plane-wave PAW DFT on slabs in the DFT code, with no zero-point terms. A learned potential proposed the structures, r²SCAN+rVV10 converged them, and any other method is a single point on those. This sort of step missed our check against measurements. Against 3 measured activation energies of hydrides' and HCl's sticking on Si(001) and Ge(001), with zero-point terms added and the lowest of our mechanisms for each, r²SCAN+rVV10 was off by 0.33 eV on average (98% of their mean size), and too low in each. On the same structures the error was 0.26 eV (77%) in HSE06-D3(BJ), 0.21 eV (62%) in rev-vdW-DF2, 0.19 eV (57%) in RPBE. An apparent activation energy of sticking is only a rough measure of the saddle's energy from the gas. RPBE has no dispersion term, so can put a state that dispersion binds, as it does a large adsorbed molecule, far too high. The methods' agreement is therefore also counted without it. A value “on a cluster” is a hybrid's on the slab, corrected to the named method on a cluster that is cut from it, and so isn't independent of that hybrid's."}], "members": [{"member": "at the two atoms of one dimer (bare Ge and bare Ge)", "r²SCAN+rVV10": -0.57, "HSE06-D3(BJ)": -0.78, "rev-vdW-DF2": -0.56, "RPBE": 0.21, "ωB97M-V": -0.69}, {"member": "at the two atoms of one dimer (bare Si and bare Ge)", "r²SCAN+rVV10": -0.61, "HSE06-D3(BJ)": -0.82, "rev-vdW-DF2": -0.59, "RPBE": 0.2, "ωB97M-V": -0.76}, {"member": "at the two atoms of one dimer (bare Si and bare Si)", "note": "Its own record lists a doubt.", "r²SCAN+rVV10": -0.6, "CCSD(T) on a cluster": -0.64, "HSE06-D3(BJ)": -0.89, "rev-vdW-DF2": -0.58, "RPBE": 0.19, "ωB97M-V on a cluster": -0.77}], "agreement": {"margin": 0.03, "all methods but RPBE and CCSD(T) on a cluster and ωB97M-V on a cluster": {"on_each_member's_sign": {"agree": 3, "disagree": 0}, "on_each_pair's_order": {"agree": 0, "disagree": 0, "too_close_to_tell": 3}}, "all methods": {"on_each_member's_sign": {"agree": 0, "disagree": 3}, "on_each_pair's_order": {"agree": 0, "disagree": 0, "too_close_to_tell": 3}}, "HSE06-D3(BJ) against r²SCAN+rVV10": {"on_each_member's_sign": {"agree": 3, "disagree": 0}, "on_each_pair's_order": {"agree": 1, "disagree": 0, "too_close_to_tell": 2}, "mean_difference": -0.237, "mean_absolute_difference_as_percent_of_the_mean_size": 39.9, "mean_absolute_difference_in_changes_between_members_as_percent_of_their_mean_size": null}, "rev-vdW-DF2 against r²SCAN+rVV10": {"on_each_member's_sign": {"agree": 3, "disagree": 0}, "on_each_pair's_order": {"agree": 0, "disagree": 0, "too_close_to_tell": 3}, "mean_difference": 0.0167, "mean_absolute_difference_as_percent_of_the_mean_size": 2.8, "mean_absolute_difference_in_changes_between_members_as_percent_of_their_mean_size": null}, "ωB97M-V against r²SCAN+rVV10": {"on_each_member's_sign": {"agree": 2, "disagree": 0}, "on_each_pair's_order": {"agree": 1, "disagree": 0}, "mean_difference": -0.135, "mean_absolute_difference_as_percent_of_the_mean_size": 22.9, "mean_absolute_difference_in_changes_between_members_as_percent_of_their_mean_size": 75.0}, "RPBE against r²SCAN+rVV10": {"on_each_member's_sign": {"agree": 0, "disagree": 3}, "on_each_pair's_order": {"agree": 0, "disagree": 0, "too_close_to_tell": 3}, "mean_difference": 0.793, "mean_absolute_difference_as_percent_of_the_mean_size": 133.7, "mean_absolute_difference_in_changes_between_members_as_percent_of_their_mean_size": null}}}, {"quantity": "the reaction energy, in eV", "methods_and_checks": [{"for": ["at the two atoms of one dimer (bare Ge and bare Ge)", "at the two atoms of one dimer (bare Si and bare Ge)"], "about": "Plane-wave PAW DFT on slabs in the DFT code, with no zero-point terms. A learned potential proposed the structures, r²SCAN+rVV10 converged them, and any other method is a single point on those. This sort of step missed our check against measurements. Against 3 measured activation energies of hydrides' and HCl's sticking on Si(001) and Ge(001), with zero-point terms added and the lowest of our mechanisms for each, r²SCAN+rVV10 was off by 0.33 eV on average (98% of their mean size), and too low in each. On the same structures the error was 0.26 eV (77%) in HSE06-D3(BJ), 0.21 eV (62%) in rev-vdW-DF2, 0.19 eV (57%) in RPBE. An apparent activation energy of sticking is only a rough measure of the saddle's energy from the gas. RPBE has no dispersion term, so can put a state that dispersion binds, as it does a large adsorbed molecule, far too high. The methods' agreement is therefore also counted without it."}, {"for": ["at the two atoms of one dimer (bare Si and bare Si)"], "about": "Plane-wave PAW DFT on slabs in the DFT code, with no zero-point terms. A learned potential proposed the structures, r²SCAN+rVV10 converged them, and any other method is a single point on those. This sort of step missed our check against measurements. Against 3 measured activation energies of hydrides' and HCl's sticking on Si(001) and Ge(001), with zero-point terms added and the lowest of our mechanisms for each, r²SCAN+rVV10 was off by 0.33 eV on average (98% of their mean size), and too low in each. On the same structures the error was 0.26 eV (77%) in HSE06-D3(BJ), 0.21 eV (62%) in rev-vdW-DF2, 0.19 eV (57%) in RPBE. An apparent activation energy of sticking is only a rough measure of the saddle's energy from the gas. RPBE has no dispersion term, so can put a state that dispersion binds, as it does a large adsorbed molecule, far too high. The methods' agreement is therefore also counted without it. A value “on a cluster” is a hybrid's on the slab, corrected to the named method on a cluster that is cut from it, and so isn't independent of that hybrid's."}], "members": [{"member": "at the two atoms of one dimer (bare Ge and bare Ge)", "r²SCAN+rVV10": -2.31, "HSE06-D3(BJ)": -2.57, "rev-vdW-DF2": -2.04, "RPBE": -1.25, "ωB97M-V": -2.51}, {"member": "at the two atoms of one dimer (bare Si and bare Ge)", "r²SCAN+rVV10": -2.52, "HSE06-D3(BJ)": -2.79, "rev-vdW-DF2": -2.29, "RPBE": -1.43, "ωB97M-V": -2.72}, {"member": "at the two atoms of one dimer (bare Si and bare Si)", "note": "Its own record lists a doubt.", "r²SCAN+rVV10": -2.77, "CCSD(T) on a cluster": -2.92, "HSE06-D3(BJ)": -3.04, "rev-vdW-DF2": -2.6, "RPBE": -1.72, "ωB97M-V on a cluster": -2.94}], "agreement": {"margin": 0.03, "all methods but RPBE and CCSD(T) on a cluster and ωB97M-V on a cluster": {"on_each_member's_sign": {"agree": 3, "disagree": 0}, "on_each_pair's_order": {"agree": 3, "disagree": 0}}, "all methods": {"on_each_member's_sign": {"agree": 3, "disagree": 0}, "on_each_pair's_order": {"agree": 3, "disagree": 0}}, "HSE06-D3(BJ) against r²SCAN+rVV10": {"on_each_member's_sign": {"agree": 3, "disagree": 0}, "on_each_pair's_order": {"agree": 3, "disagree": 0}, "mean_difference": -0.267, "mean_absolute_difference_as_percent_of_the_mean_size": 10.5, "mean_absolute_difference_in_changes_between_members_as_percent_of_their_mean_size": 2.2}, "rev-vdW-DF2 against r²SCAN+rVV10": {"on_each_member's_sign": {"agree": 3, "disagree": 0}, "on_each_pair's_order": {"agree": 3, "disagree": 0}, "mean_difference": 0.223, "mean_absolute_difference_as_percent_of_the_mean_size": 8.8, "mean_absolute_difference_in_changes_between_members_as_percent_of_their_mean_size": 21.7}, "ωB97M-V against r²SCAN+rVV10": {"on_each_member's_sign": {"agree": 2, "disagree": 0}, "on_each_pair's_order": {"agree": 1, "disagree": 0}, "mean_difference": -0.2, "mean_absolute_difference_as_percent_of_the_mean_size": 8.3, "mean_absolute_difference_in_changes_between_members_as_percent_of_their_mean_size": 0.0}, "RPBE against r²SCAN+rVV10": {"on_each_member's_sign": {"agree": 3, "disagree": 0}, "on_each_pair's_order": {"agree": 3, "disagree": 0}, "mean_difference": 1.07, "mean_absolute_difference_as_percent_of_the_mean_size": 42.1, "mean_absolute_difference_in_changes_between_members_as_percent_of_their_mean_size": 8.7}}}]}